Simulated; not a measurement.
{"formula": "CsNa2PSe4", "space_group": "I-42m", "property": "spin–orbit splittings at the band edges", "method": {"name": "r²SCAN with spin–orbit coupling", "program": "dft", "known_error": "In our tests on 11 semiconductors with no atom heavier than tellurium, r²SCAN's split-off energies were typically 5% under the measured ones (in Carrier and Wei, arXiv:cond-mat/0403409), while its gaps are usually too narrow, and its spin splittings have had only one test against measurement (Sakano et al., arXiv:1205.3005)."}, "notes": ["The bands, and so the gap, were made self-consistent with spin–orbit coupling, with no atom moved.", "Coordinates of k are in the reciprocal axes of the conventional cell.", "The remaining notes are on the crystal's structure and ground state.", "The gap in r²SCAN+rVV10 is typically 20 to 30% too narrow, by our tests."], "structure": {"cell": {"a": 7.422, "c": 8.812}, "sites": [["Cs", "2a", 0, 0, 0], ["Na", "4d", 0, 0.5, 0.25], ["P", "2b", 0, 0, 0.5], ["Se", "8i", 0.1752, 0.1752, 0.3606]], "relaxed_in": "r²SCAN+rVV10", "starting_structure": "a calculated one from the Alexandria database"}, "values": {"r²SCAN_gap_without_the_coupling_eV": 2.11, "r²SCAN_gap_with_the_coupling_eV": 2.06, "valence_top_at": "zone-boundary point k = (0, 0, 1)", "conduction_bottom_at": "zone-boundary point k = (0, 0, 1)", "valence_split_off_energy_eV": 0.2, "valence_spin_splitting_meV": 0, "valence_spin_splitting_coefficient_α_eV_Å": 0.07, "conduction_spin_splitting_meV": 0, "conduction_spin_splitting_coefficient_α_eV_Å": "under 0.05"}, "ground_state": {"method": "r²SCAN+rVV10", "program": "dft", "energy_above_hull_meV_per_atom": 27, "magnetic_order": "none"}, "notes_on_the_results": {"notes": ["Without the coupling, the valence edge at the zone-boundary point k = (0, 0, 1) has three levels within 42 meV. With it, the second pair of levels there lies 39 meV lower than the first, and the third 223 meV lower. That fits one threefold level which the crystal field has split, with a split-off energy of 201 meV, though the levels' orbitals weren't examined.", "Without the coupling, the conduction edge isn't a threefold level that lies clear of the other bands, so it gets no split-off energy.", "Spins at the valence edge: the band's two branches lie within 1 meV of each other. Near the zone-boundary point k = (0, 0, 1) they part by 2αk, with a linear coefficient α of 0.07 eV Å across [0 0 1] and next to nothing along it. The spins turn the opposite way to k as k goes round the point, in Dresselhaus's pattern. Their component along any one axis makes up at most 50% of their squared length, with each direction of k weighted by its splitting squared. Rashba's pattern makes up 0% of the spins' squared length, with the same weights.", "Spins at the conduction edge: the band's two branches lie within 1 meV of each other. Near the zone-boundary point k = (0, 0, 1) they have no splitting that is linear in k, or one with a coefficient under 0.05 eV Å. The fit gives about 0.029, which is too small to be resolved here."]}, "run_times": {"this_property": ["r²SCAN single point, 2 runs (8 atoms): 9 s (45 k-points) and 18 s (192 k-points) on 4 vCPUs (Intel Xeon).", "r²SCAN single point with band energies, 2 runs (8 atoms, 45 k-points): 11 s (bands at 3 k-points) and 21 s (bands at 34 k-points) on 4 vCPUs (Intel Xeon).", "r²SCAN+SOC single point with band energies (8 atoms, 45 k-points, with a search for the band edges over many further k-points): 22 s on 16 vCPUs (Intel Xeon).", "Together these used 9.8 vCPU-minutes."]}}